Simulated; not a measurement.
{"fragment": "Ti(CH3CH(CH2)CH3)Cl3", "formula": "TiC4H9Cl3", "abbreviations": {"CH3CH(CH2)CH3": "isobutyl, C4H9"}, "face": "γ-TiAl(110)", "about": "Part of a network of reactions for the thermal atomic layer deposition of TiAl on itself. The slab was cut from the crystal at rev-vdW-DF2's lattice (a = 2.808, c = 4.064 Å), and is 8.4 Å thick, with its lowest 57% of atoms held and Al outermost. Its indices are those of the usual four-atom cell, whose a is √2 times that one. In rev-vdW-DF2 it had the lowest surface energy, by only 1 to 3%, of 8 endings of 5 low-index faces that aren't polar, each in its smallest cell, at chemical potentials midway between those of the film's equilibria with its two neighbouring solids. In rev-vdW-DF2's tests of this slab with Cl, CO and an adatom, a finer k-mesh than the energies' moved an energy of adsorption by up to 0.02 eV (1.3%), a wider cell (where the site was the same) by 0.02 eV (1.4%), and more held layers by 0.09 eV (6.0%), where the percentages are of those energies' mean size. The film is taken to be this form of the crystal, though it may grow in another, or be amorphous. The clean slab has no moment in rev-vdW-DF2, but r²SCAN+rVV10 has a magnetic state that is 5 meV an atom lower, which isn't used.", "method": "Plane-wave PAW DFT. rev-vdW-DF2 made the structures and vibrations, from starts that learned potentials proposed, and r²SCAN+rVV10, optB88-vdW and RPBE are single points on those structures. optB88-vdW is close kin to rev-vdW-DF2, so their agreement shows little, and RPBE has no dispersion, so it binds large fragments too weakly. A star marks what is adsorbed. Each fragment is alone in its cell on a clean face, where a film that grows is crowded and rough. Energies are electronic, with no zero-point energy unless they say so. The slab is Al48Ti36, with its lowest 48 atoms held, in a cell of 1.37 nm² by 27.5 Å, with a dipole correction. Its k-mesh is 2×2 shifted for structures and 3×3 for energies, which are extrapolated from a Gaussian smearing of 0.2 eV. Each energy had a search for lower electronic states. rev-vdW-DF2's also tested for a magnet, and the other methods have spin only where it found one. Free molecules and solids were relaxed in rev-vdW-DF2 too, in cells and meshes of their own, and each method has one cutoff for them and the slab. Atoms count as bonded within 1.22 times the sum of their covalent radii plus 0.1 Å, and hollows of different stacking aren't told apart. Wavenumbers are with the slab held still, so by the reduced mass the stretch of a bond to one of its atoms is too low, by up to about half where that atom is much the lighter.", "search": "The learned potential PET-MAD relaxed 112 starts, which were made by docking it at random sites. It then tried 96 changes to the lowest. Another learned potential relaxed 144 more starts. DFT relaxed 4 of the proposed structures.", "known_errors": ["Against 9 binding energies of H, O and small molecules on Ru, Rh and Ir, derived from measurements, the mean absolute error was 0.33 eV (29% of the mean size) in rev-vdW-DF2, 0.49 (43%) in r²SCAN+rVV10, 0.33 (29%) in optB88-vdW and 0.29 (25%) in RPBE. In rev-vdW-DF2, all of them were too strong. RPBE's error is mostly that of NH₃ and two alkanes, which it binds too weakly or not at all. In rev-vdW-DF2, 7 differences between them of over 0.2 eV (0.61 on average) were 25% off, and 100% had the right sign. So rev-vdW-DF2 missed our pass mark (0.2 eV and 25%, with differences under 50% off and 85% right in sign). Trends between faces are barely tested. No measured case had a halogen, a precursor or a large ligand, or was on Mo or a compound.", "In all 26 whole reactions that were checked against tabulated enthalpies (of metal halides, carbonyls and RuO₄), all four methods put the way from the gaseous precursor to the film too far uphill, by a mean 1.6 to 1.9 eV a molecule (47% to 57% of the mean size). Their spread doesn't show this error, and how it's shared among the steps is unknown.", "A random 75 early fragments were searched again, about three times as hard and from another seed. In rev-vdW-DF2 that found a state over 0.1 eV lower (3% of a mean formation energy) in 6 of them, by at most 0.8 eV. The larger ones among them had had about 50 to 65 starts on PET-MAD, where later ones have 112."], "first_starts_that_became_something_else_on_PET-MAD": {"Ti(CH3CH(CH2)CH3)Cl2* + Cl*": 5, "TiCl3* + CH3CH(CH2)CH3*": 1}, "formation_energy_eV": {"reaction": "Ti(solid) + 4 CH4(g) + 3 HCl(g) → Ti(CH3CH(CH2)CH3)Cl3* + 5 H2(g)", "rev-vdW-DF2": -3.43, "r²SCAN+rVV10": -3.51, "optB88-vdW": -3.73, "RPBE": -1.19, "range": "2.54 eV, 86% of their mean size (0.30 eV without RPBE)", "signs": "agree"}, "in_rev-vdW-DF2": {"bonded": "Ti to 4 Al and 1 Ti; C to 1 Al; Cl to 1 Al (×3)", "bonds_to_the_slab_Å": {"Ti1–Ti(s)": [2.74], "Ti1–Al(s)": [2.75, 2.9, 2.95, 2.97], "C2–Al(s)": [2.18], "Cl15–Al(s)": [2.36], "Cl16–Al(s)": [2.36], "Cl17–Al(s)": [2.33]}, "own_bonds_Å": {"Ti1–C2": 2.38, "C2–C5": 1.55, "C5–C7": 1.53, "C5–C11": 1.53, "Ti1–Cl15": 2.43, "Ti1–Cl16": 2.45, "Ti1–Cl17": 2.5}, "bader_charge_e": -1.8, "bader_charges_e": {"Ti1": 1.18, "C2": -0.67, "C5": 0.07, "C7": 0.02, "C11": 0.03, "Cl15": -0.76, "Cl16": -0.77, "Cl17": -0.78}, "work_function_eV": {"clean": 4.29, "with_it": 4.42}, "d_band_centre_of_the_bonded_atoms_when_clean_eV": 1.13, "largest_move_of_a_slab_atom_Å": 0.21, "poses_and_their_eV_above_it_on_the_structures_mesh": [["Ti to 4 Al and 1 Ti; C to 1 Al; Cl to 1 Al (×3)", 0.0], ["Ti to 4 Al and 1 Ti; C to 1 Al; Cl to 1 Al (×3)", 0.03], ["Ti to 4 Al and 1 Ti; C to 1 Al; Cl to 1 Al (×3)", 0.05], ["Ti to 4 Al and 1 Ti; C to 1 Al; Cl to 1 Al (×3)", 0.08]], "structure_Å": "Ti1 0.00 0.00 1.56; C2 1.57 -1.61 2.33; H3 0.97 -2.53 2.33; H4 1.12 -0.97 3.14; C5 2.99 -1.96 2.86; H6 3.54 -2.51 2.07; C7 3.83 -0.74 3.24; H8 3.34 -0.17 4.05; H9 3.97 -0.06 2.39; H10 4.82 -1.06 3.60; C11 2.86 -2.93 4.05; H12 2.33 -3.85 3.76; H13 2.31 -2.46 4.88; H14 3.86 -3.22 4.42; Cl15 1.56 1.66 2.40; Cl16 -1.63 -1.64 2.38; Cl17 -1.73 1.59 2.43; Ti(s) -0.08 0.06 -1.18; Al(s) -2.18 -1.36 0.10; Al(s) 1.97 -1.35 0.20; Al(s) -2.17 1.46 0.15; Al(s) 2.01 1.49 0.09"}, "run_times": ["a search for a fragment's poses with the learned potential PET-MAD (101 atoms): 864 s on 16 vCPUs (AMD EPYC).", "relaxations with a learned potential, and not DFT (101 atoms): 33 s on one shared H100.", "rev-vdW-DF2 relaxation of a slab, 5 runs (84 to 101 atoms): 24 to 380 s each on 16 vCPUs (AMD EPYC, Intel Xeon).", "rev-vdW-DF2 single point on a slab, with a search for lower electronic states, 3 runs (84 to 101 atoms): 22 to 315 s each on 16 vCPUs (AMD EPYC).", "r²SCAN+rVV10 single point on a slab, with a search for lower electronic states, 2 runs (84 to 101 atoms): 122 to 459 s each on 16 vCPUs (AMD EPYC, Intel Xeon).", "optB88-vdW single point on a slab, with a search for lower electronic states, 2 runs (84 to 101 atoms): 37 to 84 s each on 16 vCPUs (AMD EPYC).", "RPBE single point on a slab, with a search for lower electronic states, 2 runs (84 to 101 atoms): 27 to 96 s each on 16 vCPUs (AMD EPYC, Intel Xeon).", "rev-vdW-DF2 force constants of an adsorbate by finite differences in the DFT code, 3 runs (101 atoms): 396 to 1,103 s each on 16 vCPUs (AMD EPYC, Intel Xeon)."]}